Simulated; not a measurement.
{"formula": "Bi2Pd2O7", "space_group": "Fd-3m", "property": "relaxed structure and formation energy", "method": {"name": "r²SCAN", "program": "dft", "known_error": "On oxides and halides in our tests, it missed measured formation enthalpies by 0.07 eV per atom and volumes by 1% on average. Its competing phases and elements may have used any of our builds. Put on one zero, their energies agreed within 0.13 meV per atom in nine of ten, but about one magnetic run in fifty ended in another state."}, "notes": ["The values with spin–orbit coupling rest on a further run, with no atom moved. All the others leave it out. In our tests on four compounds of Pb, formation energies lay 0.12 eV per atom below measured enthalpies on average without the coupling, and 0.03 below with it.", "The hull is built from a list of measured and predicted phases of these elements, in the same method. Most of those were relaxed by a learned potential and then loosely by DFT, which in a few left the potential's cell as it was.", "In our tests the cohesive energies of 22 transition metals missed by 0.4 eV per atom on average, and a compound carries its elements' errors in proportion.", "Without spin–orbit coupling, which lowers free atoms of Tl, Pb, Bi and Po, the cohesive energy is too high.", "A label such as O1 counts that element's sites, in the structure's order.", "Our list of phases has no other structure of this formula, so none was compared."], "caution": "Some of these results are doubtful; see the notes after them.", "values": {"formation_energy_eV_per_atom": -0.871, "energy_above_hull_meV_per_atom": 27, "cohesive_energy_eV_per_atom": 3.84, "band_gap_eV": 0.66, "gap_is_direct": true, "least_direct_gap_eV": 0.66, "density_g_per_cm3": 8.81, "volume_Å3_per_atom": 12.73, "magnetic_order": "none", "formation_energy_with_spin_orbit_eV_per_atom": -0.782, "band_gap_with_spin_orbit_eV": 0.56, "least_direct_gap_with_spin_orbit_eV": 0.56, "dimensions_of_bonding": 3, "is_polar": false, "nearest_neighbours_Å": {"Pd–O": 2.02, "Bi–O": 2.25}, "neighbours": {"Bi": "8 O (2 at 2.25 and 6 at 2.54 Å, the nearest two 180° apart)", "Pd": "6 O at 2.02 Å [PdO₆ octahedron, angles 83 to 97°]", "O1": "4 Bi at 2.25 Å", "O2": "2 Pd at 2.02 Å (131° apart) and 2 Bi at 2.54 Å"}, "shortest_distances_of_other_pairs_Å": {"Bi–Bi": 3.67, "Bi–Pd": 3.67, "Pd–Pd": 3.67}, "lowest_mixture_of_other_formulas": [{"formula": "Bi3Pd3O11", "space_group": "Pn-3", "share_of_atoms": 0.843, "formation_energy_eV_per_atom": -0.884, "structure_is_by_analogy": true}, {"formula": "BiPd2O4", "space_group": "P-1", "share_of_atoms": 0.116, "formation_energy_eV_per_atom": -0.861, "structure_is_from": "the Materials Project"}, {"formula": "Bi2O3", "space_group": "P2_1/c", "share_of_atoms": 0.041, "formation_energy_eV_per_atom": -1.284, "structure_is_from": "the Materials Project"}], "energy_above_that_mixture_meV_per_atom": 27}, "structure": {"origin_choice": 2, "cell": {"a": 10.387}, "sites": [["Bi", "16c", 0, 0, 0], ["Pd", "16d", 0.5, 0.5, 0.5], ["O", "8a", 0.125, 0.125, 0.125], ["O", "48f", 0.4192, 0.125, 0.125]], "relaxed_in": "r²SCAN", "before_relaxation": {"source": "a calculated one from the Alexandria database", "space_group": "Fd-3m", "origin_choice": 2, "cell": {"a": 10.51}, "sites": [["Bi", "16c", 0, 0, 0], ["Pd", "16d", 0.5, 0.5, 0.5], ["O", "8a", 0.125, 0.125, 0.125], ["O", "48f", 0.4173, 0.125, 0.125]]}}, "notes_on_the_results": {"notes": ["A learned potential took the relaxation's first steps, and DFT finished it. Its relaxation looked for no distortion of lower symmetry, except any that an order of spins or orbitals brings. A separate calculation of its harmonic phonons, in the same method, gave an imaginary mode. That may mean that the crystal would distort at 0 K. These values are for the structure as given.", "With a gap as narrow as this crystal's, r²SCAN can put the wrong valley lowest, as it does in Ge.", "Through its 8 O, Bi shares edges with 6 Bi and 6 Pd. Through its 6 O, Pd shares edges with 6 Bi, and corners with 6 Pd (Pd–O–Pd 131°).", "The formation energy is relative to rhombohedral Bi, fcc Pd (ferromagnetic in r²SCAN, unlike the real metal; the moments lower that metal by about 10 meV per Pd atom) and O₂ molecules.", "The relaxed crystal is itself among the listed phases, one built by analogy with a form of Bi₂Pt₂O₇.", "No moments survive from a start with parallel spins.", "The band gap is direct, at Γ.", "Spin–orbit coupling changes the gap by at most a third, and on average narrows the direct gaps by under a third of the least one, so the bands are taken not to be inverted by it.", "In our tests on compounds of Rh, Ir, Pd, Pt or Au with oxygen or a halogen, so narrow a gap in r²SCAN was typically 45 to 65% narrower than HSE06's, which may itself be too wide."]}, "run_times": {"relaxation_and_ground_state": ["The learned potential PET-MAD, first guess at the structure, which DFT may not use (22 atoms): 13 s on 4 vCPUs (AMD EPYC).", "r²SCAN single point, 4 runs (22 atoms): from 12 s (4×4×4 k-mesh) to 16 s (5×5×5 k-mesh) on 4 vCPUs (AMD EPYC), summing to 55 s.", "r²SCAN relaxation (22 atoms, 4×4×4 k-mesh, 5 steps): 14 s on 4 vCPUs (AMD EPYC).", "r²SCAN single point with band energies (22 atoms, 5×5×5 k-mesh, bands at 32 k-points): 7 s on 16 vCPUs (AMD EPYC).", "r²SCAN single point with band energies (22 atoms, 5×5×5 k-mesh, bands at 6 k-points): 11 s on 4 vCPUs (AMD EPYC).", "r²SCAN+SOC single point with band energies, 2 runs (22 atoms, 4×4×4 k-mesh): 14 s (bands at 7 k-points) and 15 s (with a search for the band edges over many further k-points) on 16 vCPUs (AMD EPYC).", "Together these used 16 vCPU-minutes."]}}